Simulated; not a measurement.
{"formula": "SrAc2H4S2", "space_group": "I4/mmm", "property": "lattice thermal conductivity", "of": {"temperature_K": 300}, "method": {"name": "the phonons' Boltzmann equation with three-phonon, four-phonon and isotope scattering, and wave-like tunnelling between branches, on forces from r²SCAN", "program": "The DFT code, phono3py 4.13 and FourPhonon 1.3, with our own scripts for the force constants", "known_error": "In our test of r²SCAN near 300 K on 44 crystals that are bonded in three dimensions, it lay typically 13% above single crystals' measured values and 50% above polycrystals', and one in ten was off by a factor of 2. None of those was a metal or a magnet, or held hydrogen."}, "notes": ["The crystal is taken as perfectly ordered, and any mixing of its elements on one kind of site, as in a solid solution, would usually lower the conductivity, and greatly if their masses differ widely.", "The conductivity is a mean over directions, for the perfect lattice as it is at 0 K, whether or not that survives to this temperature.", "The force constants were fitted to the forces in 86 randomly displaced supercells, with Born charges found by perturbation theory with r²SCAN.", "The strongest bonds set the cubic forces' share, which says little of a loosely held atom.", "The carriers' medians are weighted by the heat that each mode carries, and that of the free path needn't be the product of the other two. These medians follow whichever modes still carry the heat, so more scattering can raise them.", "The carriers' speed along a direction is only its part that way, and the figures that name no direction are of the mean.", "Branches are counted from the lowest at each wavevector.", "The phonons' mesh has 1,014 wavevectors, and a listed mode's share of the heat is that of all its equivalent wavevectors together. The modes nearest Γ also stand for the longer waves that the mesh misses, so their shares, and those of the lowest frequencies, depend on the mesh.", "Tunnelling between branches is in the conductivity, and is left out of the shares of the heat and of the medians.", "The grains' walls are taken to scatter every phonon. The values by axis within one grain include tunnelling.", "Hydrogen's zero-point motion is large, and its effect on the force constants is left out. In our test, r²SCAN gave LiH 1.5 times its measured conductivity, and NaH 3 times a pressed pellet's.", "Ac is taken as one isotope, and the defects that radioactive decay leaves in a real crystal, which lower its conductivity, are left out.", "Wavevectors q are in the reciprocal axes of the conventional cell.", "The vibrations are calculated without spin–orbit coupling, which can shift them with such heavy atoms.", "The remaining notes are on the crystal's structure and ground state.", "The gap in r²SCAN is typically 20 to 30% too narrow, by our tests."], "structure": {"cell": {"a": 4.202, "c": 19.559}, "sites": [["Sr", "2a", 0, 0, 0], ["Ac", "4e", 0, 0, 0.3465], ["H", "8g", 0, 0.5, 0.0714], ["S", "4e", 0, 0, 0.1904]], "relaxed_in": "r²SCAN", "starting_structure": "a calculated one, made by putting other elements into a structure from the Materials Project or the Crystallography Open Database and relaxing it with the learned potential PET-OMat"}, "values": {"conductivity_W_per_m_K": 8.2, "conductivity_by_axis_W_per_m_K": {"a": 9.8, "b": 9.8, "c": 4.9}, "isotopically_pure_conductivity_W_per_m_K": 8.2, "conductivity_in_100_nm_grains_W_per_m_K": 4.8, "conductivity_by_axis_within_one_100_nm_grain_W_per_m_K": {"a": 6.0, "b": 6.0, "c": 2.2}, "frequency_below_which_heat_is_carried_in_100_nm_grains_cm-1": {"50%": 71, "90%": 126}, "percent_of_heat_by_the_lowest_three_branches_in_100_nm_grains": 51, "lattice_thermal_diffusivity_mm2_per_s": 5.5, "isochoric_heat_capacity_MJ_per_m3_K": 1.47, "heat_carriers": {"median_free_path_nm": 58, "median_speed_km_per_s": 2.2, "median_lifetime_ps": 26, "percent_of_heat_capacity_that_carries_half_the_heat": 2.0}, "heat_carriers_along_the_best_direction": {"median_speed_km_per_s": 1.7, "median_lifetime_ps": 23, "percent_of_heat_capacity_that_carries_half_the_heat": 1.5}, "heat_carriers_along_the_worst_direction": {"median_speed_km_per_s": 1.7, "median_lifetime_ps": 54, "percent_of_heat_capacity_that_carries_half_the_heat": 0.19}, "frequency_below_which_heat_is_carried_cm-1": {"50%": 58, "90%": 111}, "percent_of_heat_by_frequency_cm-1": {"0 to 20": 8, "20 to 40": 28, "40 to 60": 17, "60 to 80": 23, "80 to 100": 11, "100 to 120": 6, "120 to 140": 4, "over 140": 4}, "percent_of_heat_by_branch": {"1": 26, "2": 15, "3": 23, "4": 6, "5": 15, "6": 4, "7 to 27": 12}, "modes_that_carry_the_most_heat": [{"branch": 3, "at": "q = (1/13, 0, 0)", "equivalent_wavevectors": 4, "frequency_cm-1": 28, "speed_km_per_s": 4.5, "lifetime_ps": 95, "percent_of_heat": 4.4}, {"branch": 3, "at": "q = (0, 0, 1/3)", "equivalent_wavevectors": 2, "frequency_cm-1": 20, "speed_km_per_s": 3.5, "lifetime_ps": 340, "percent_of_heat": 4.2}, {"branch": 3, "at": "q = (1/13, 0, 1/3)", "equivalent_wavevectors": 8, "frequency_cm-1": 35, "speed_km_per_s": 4.1, "lifetime_ps": 54, "percent_of_heat": 3.5}, {"branch": 1, "at": "q = (1/13, 0, 1/3)", "equivalent_wavevectors": 8, "frequency_cm-1": 19, "speed_km_per_s": 2.2, "lifetime_ps": 170, "percent_of_heat": 3.2}, {"branch": 5, "at": "q = (2/13, 1/13, 2/3)", "equivalent_wavevectors": 16, "frequency_cm-1": 75, "speed_km_per_s": 3.4, "lifetime_ps": 35, "percent_of_heat": 2.1}, {"branch": 1, "at": "q = (1/13, 0, 0)", "equivalent_wavevectors": 4, "frequency_cm-1": 16, "speed_km_per_s": 2.6, "lifetime_ps": 120, "percent_of_heat": 1.8}, {"branch": 2, "at": "q = (1/13, 1/13, 1/3)", "equivalent_wavevectors": 8, "frequency_cm-1": 27, "speed_km_per_s": 2.6, "lifetime_ps": 72, "percent_of_heat": 1.6}, {"branch": 1, "at": "q = (2/13, 1/13, 1/3)", "equivalent_wavevectors": 16, "frequency_cm-1": 35, "speed_km_per_s": 2.2, "lifetime_ps": 49, "percent_of_heat": 1.3}], "heat_capacity_weighted_anharmonic_linewidth_percent_of_frequency": 2.2, "cubic_forces_at_classical_thermal_displacements_percent_of_harmonic": 17, "four_phonon_percent_of_heat_carrying_phonons_scattering": 6, "tunnelling_percent_of_conductivity": 2}, "ground_state": {"method": "r²SCAN", "program": "dft", "energy_above_hull_meV_per_atom": 50, "magnetic_order": "none"}, "notes_on_the_results": {"notes": ["The conductivity would be 6% higher without four-phonon scattering, and 1% lower in the relaxation-time approximation.", "Our own correction for the longest sound waves, which phono3py's mesh samples poorly, gives 10% of the conductivity.", "By the fitted force constants, the lowest optical mode at Γ is 58 cm⁻¹, moving the atoms mostly perpendicular to c, with 95% of its kinetic energy on Ac; and the lowest mode of the waves that double the cell, at the zone-boundary point q = (0, 0, 1), is 38 cm⁻¹, moving the atoms mostly perpendicular to c, with 88% of its kinetic energy on Ac and 12% on S. Under 40 cm⁻¹ the fit can be off by tens of cm⁻¹, and can hide a weak instability. A mode can be low because its atoms are heavy, so these shares needn't show which atom is held most loosely.", "A separate calculation of its harmonic spectrum, by frozen waves, found no imaginary mode at its own wavevectors."]}, "run_times": {"this_property": ["Drawing of randomly displaced supercells: 1 s on 4 vCPUs (AMD EPYC).", "r²SCAN single point, 58 runs: from 10 s (36 atoms, 12 k-points) to 2.3 min (45 atoms, 3×3×3 k-mesh) on 16 vCPUs (Intel Xeon), summing to 25 min.", "r²SCAN single point, 32 runs: from 27 s (27 atoms, 12 k-points) to 80 s (36 atoms, 8 k-points) on 4 vCPUs (Intel Xeon), summing to 30 min.", "r²SCAN DFPT permittivity and Born charges with their ground state (9 atoms, 100 k-points, 240-point k-mesh for the field's response in a reduced basis, 576-point k-mesh for the sum of the electric susceptibility): 2.0 min on 16 vCPUs (Intel Xeon).", "phono3py and FourPhonon, phonon Boltzmann transport with three-phonon scattering and randomly sampled four-phonon processes, after a fit of force constants to given forces (9 atoms, 1,014 three-phonon q-points): 3.2 min on 16 vCPUs (AMD EPYC).", "Together these used 10 vCPU-hours."]}}